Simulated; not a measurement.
{"formula": "Mn2Fe5", "space_group": "P-1", "property": "plasma frequency and Fermi velocity", "method": {"name": "r²SCAN", "program": "The DFT code and BoltzTraP2 26.3.1", "known_error": "In our tests on 28 metals, its plasma frequencies missed the measured ones by 13% in the median and were mostly too high, most of all in the magnets Fe and FeSn, at 1.7 and 2.6 times the measured."}, "notes": ["BoltzTraP2 interpolated the bands from 4862 irreducible k-points. The sums over the Fermi surface are at 300 K, without spin–orbit coupling. The plasma frequency is Drude's, unscreened. All electrons are taken to have one mean free path λ, which isn't calculated. Correlations that make electrons heavier are left out.", "These are the figures of the magnetic order that is given, and can change much with that order.", "The remaining notes are on the crystal's structure and ground state.", "r²SCAN puts the magnetic metals Cr, Fe and Co too low in energy beside many of their compounds, so one that has been made can seem unstable, most of all where that element is among its competing phases.", "r²SCAN can give a metal moments that are too large, or that the real one lacks, and can choose the wrong order."], "structure": {"cell": {"a": 4.758, "b": 6.108, "c": 6.366, "alpha": 89.97, "beta": 97.79, "gamma": 108.83}, "sites": [["Mn", "2i", 0.0047, 0.2529, 0.0025], ["Mn", "2i", 0.2876, 0.3182, 0.418], ["Fe", "2i", 0.1563, 0.5385, 0.7091], ["Fe", "2i", 0.1512, 0.0394, 0.7113], ["Fe", "2i", 0.2734, 0.8226, 0.425], ["Fe", "2i", 0.4427, 0.1034, 0.1412], ["Fe", "2i", 0.4465, 0.6202, 0.1423]], "relaxed_in": "r²SCAN", "starting_structure": "a calculated one from the Alexandria database"}, "values": {"plasma_frequency_eV": 3.14, "rms_fermi_velocity_1e5_m_per_s": 2.57, "resistivity_times_mean_free_path_1e-16_ohm_m2": 15.4, "lowest_plasma_frequency_eV": 2.98, "highest_plasma_frequency_eV": 3.33, "resistivity_times_mean_free_path_along_best_axis_1e-16_ohm_m2": 13.5, "resistivity_times_mean_free_path_along_worst_axis_1e-16_ohm_m2": 17.0, "spin_polarisation_of_current_percent": 59}, "ground_state": {"method": "r²SCAN", "program": "dft", "energy_above_hull_meV_per_atom": 112, "magnetic_order": "ferrimagnetic"}, "notes_on_the_results": {"notes": ["The plasma frequency is 3.33 eV at 6° from [1−10], 3.12 at 7° from [11−1] and 2.98 at 11° from [111], with a root mean square of 3.14.", "The resistivity times λ is 13.5 × 10⁻¹⁶ Ω m² at 8° from [1−10], 16.1 at 18° from [11−1] and 17.0 at 15° from [111], with a harmonic mean of 15.4.", "The mean plasma frequency is 2.81 eV for the majority spin and 1.42 eV for the minority spin, which add in squares. In these sums the two spins have 0.27 and 0.44 states per eV and atom, with root-mean-square velocities of 3.74 and 1.46 × 10⁵ m/s. With one relaxation time, the current's spin polarisation is 59%, in favour of the majority spin."]}, "run_times": {"this_property": ["r²SCAN single point with band energies, 32 runs (14 atoms, 540 k-points, spin-polarised): from 68 s (bands at 160 k-points) to 95 s (bands at 303 k-points) on 16 vCPUs (AMD EPYC), summing to 42 min.", "BoltzTraP2, band interpolation and Boltzmann transport, 3 runs (14 atoms): from 6 s (17 bands, 244 irreducible k-points) to 17 s (18 bands, 1,651 irreducible k-points) on 4 vCPUs (AMD EPYC), summing to 30 s.", "BoltzTraP2, band interpolation and Boltzmann transport (14 atoms, 18 bands, 4,862 irreducible k-points): 77 s on 32 vCPUs (AMD EPYC).", "Together these used 12 vCPU-hours."]}}